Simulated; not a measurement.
{"formula": "Zr5Sn3C", "space_group": "P6_3/mcm", "property": "Bader charges", "method": {"name": "r²SCAN, with Bader's analysis of the density", "program": "our DFT code", "known_error": "In our tests on over 100 crystals, our DFT code's and VASP's mean charges of an element differed by 0.01 e in the median, and by about 0.3 e at most, in perchlorates, where our DFT code's match a calculation with all the electrons."}, "notes": ["Sites are numbered by element in the order of the structure's list, and are given only where an element's atoms differ by 0.05 e or more.", "A Bader charge is not an oxidation state: in a salt it's usually smaller, and in an alloy it also counts how the atoms share the space.", "Our own script averages the atoms' charges, and gives any maximum of the density on a bond between two like atoms of a non-metal or metalloid to those atoms.", "Electrons between the atoms, as in an electride, count as an atom's unless the density has a maximum there.", "The values leave out spin–orbit coupling."], "values": {"mean_charges_e": {"Zr": 1.35, "Sn": -1.57, "C": -2.02}, "charges_of_unlike_sites_e": {"Zr1": 1.05, "Zr2": 1.54}, "mean_basin_volumes_Å3": {"Zr": 15.8, "Sn": 29.6, "C": 14.4}}, "structure": {"cell": {"a": 8.482, "c": 5.848}, "sites": [["Zr", "4d", "1/3", "2/3", 0], ["Zr", "6g", 0.2191, 0, 0.25], ["Sn", "6g", 0.5959, 0, 0.25], ["C", "2b", 0, 0, 0]], "relaxed_in": "r²SCAN", "starting_structure": "a measured one from the Crystallography Open Database"}, "ground_state": {"method": "r²SCAN", "program": "our DFT code", "energy_above_hull_meV_per_atom": 0, "magnetic_order": "none"}, "run_times": {"this_property": ["Our DFT code, r²SCAN single point with Bader charges (18 atoms, 324 k-points): 13 s on 16 vCPUs (AMD EPYC)."]}}